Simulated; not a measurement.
{"formula": "Cu4ScTe4", "space_group": "I-42m", "property": "orbital make-up of the electronic states", "method": {"name": "r²SCAN, with Löwdin's projections of the states", "program": "our DFT code", "known_error": "In our tests on 61 crystals, our DFT code and VASP agreed within 0.05 eV on a centre and 1 point on a share nine times in ten, but another choice of orbitals often changes a share by 10 to 60% of itself, and typically moves a centre by 0.1 eV, or by 0.3 for an early metal's d and 0.7 for a metal's p."}, "notes": ["Our DFT code projects the states on free atoms' orbitals, made orthogonal by Löwdin's method, and our own script averages over energy, so counts and shares are approximate.", "A shell's centre is the mean energy of the middle 80% of its filled states, over all its element's atoms, and its marks are the means around their 10% and 90% points. Its count includes its share of the bonds, so a formally empty shell has one too.", "Energies are from the Fermi level, and states are counted down to −12 eV, or −17 for Sc 3d, Te 5s and Te 5p. A shell may have gaps between its marks, so its centre is a mean and needn't be a level. Weight in a distant band can pull a mark far out, and the centre too.", "Densities of states are of both spins, and are converged to about 5%, except beside narrow peaks and in dips. Those at the Fermi level are averaged over about 0.1 eV, so beside a steep edge they take in its tail.", "The rest of the states lies in shells that aren't named, such as most elements' outer s, or in no orbital, as between the atoms. Most metals' empty p shells aren't projected on, so their neighbours' counts and shares take in part of that weight.", "The d shell of Sc is wide enough to take in part of the neighbours' states, so its weight in the filled states and at the Fermi level can be too high.", "These states are calculated without spin–orbit coupling, which would split Te 5p."], "structure": {"cell": {"a": 5.99, "c": 12.248}, "sites": [["Cu", "4c", 0, 0.5, 0], ["Cu", "4e", 0, 0, 0.2347], ["Sc", "2a", 0, 0, 0], ["Te", "8i", 0.2351, 0.2351, 0.371]], "relaxed_in": "r²SCAN", "starting_structure": "a calculated one from the Alexandria database"}, "values": {"filled_shells": {"Cu 3d": {"electrons_per_atom": 9.8, "centre_eV": -2.31, "lower_mark_eV": -3.4, "upper_mark_eV": -1.2}, "Sc 3d": {"electrons_per_atom": 2.0, "centre_eV": -2.2, "lower_mark_eV": null, "upper_mark_eV": -0.4}, "Te 5s": {"electrons_per_atom": 1.8, "centre_eV": -11.3, "lower_mark_eV": -11.8, "upper_mark_eV": -8.1}, "Te 5p": {"electrons_per_atom": 4.7, "centre_eV": -2.87, "lower_mark_eV": -4.8, "upper_mark_eV": -0.6}}, "states_at_the_fermi_level_per_eV_per_atom": 0.46, "mean_states_per_eV_per_atom_in_ranges_from_the_fermi_level": {"−1.5 to 0 eV": 0.97, "−0.3 to 0 eV": 0.68, "0 to 0.3 eV": 0.32, "0 to 1.5 eV": 0.074}, "shares_at_the_fermi_level_percent": {"Te 5p": 53, "Cu 3d": 31, "Sc 3d": 11, "Te 5s": 1, "the rest": 4}, "states_at_the_fermi_level_per_eV_per_atom_of_its_element": {"Cu 3d": 0.32, "Sc 3d": 0.48, "Te 5s": 0.008, "Te 5p": 0.55}}, "ground_state": {"method": "r²SCAN", "program": "our DFT code", "energy_above_hull_meV_per_atom": 54, "magnetic_order": "none"}, "notes_on_the_results": {"notes": ["Part of Sc 3d lies far down, among the s bands, which pull its lower mark down to −6.6 eV, so that isn't given as a value.", "Within 1.5 eV of the Fermi level the density of states, per eV and atom and averaged over about 0.1 eV, is highest (1.39) at −1.45 eV. It stays above half of that from −2.58 to −0.53 eV, which reaches beyond those 1.5 eV. Within 1.5 eV of the Fermi level it is lowest (0.000) at +1.10 eV."]}, "run_times": {"this_property": ["Our DFT code, r²SCAN single point with density of states (9 atoms, 7×7×7 k-mesh, 12×12×12 k-mesh for the density of states): 53 s on 16 vCPUs (Intel Xeon)."]}}